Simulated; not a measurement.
{"formula": "C18H17BrO4", "space_group": "P-1", "property": "electric field gradients and quadrupole couplings", "method": {"name": "r²SCAN+rVV10", "program": "dft", "known_error": "In our tests on 74 crystals, 83 quadrupole couplings of various elements lay typically 10% from the measured ones, and within 25% four times in five, though small ones can be far off."}, "notes": ["The gradients are for atoms at rest. Vzz is the tensor's principal value of largest size. A coupling is the size of eQVzz/h, for the isotope's tabulated quadrupole moment Q (Stone, IAEA, INDC(NDS)-0833, 2021). A site's number counts its element's sites in the structure's order.", "Our tests had no ²H. Where water or a CH₃, NH₃ or NH₄ group turns, a measured coupling is an average, and can be far smaller.", "The remaining notes are on the crystal's structure and ground state.", "In a crystal of molecules, the gap in r²SCAN+rVV10 was typically 35 to 45% narrower than by G₀W₀ in our tests."], "structure": {"cell": {"a": 6.269, "b": 9.141, "c": 14.016, "alpha": 104.48, "beta": 94.92, "gamma": 99.01}, "sites": [["C", "2i", 0.0054, 0.08, 0.2515], ["C", "2i", 0.0839, 0.5275, 0.3197], ["C", "2i", 0.0939, 0.943, 0.2543], ["C", "2i", 0.1503, 0.6055, 0.9328], ["C", "2i", 0.1582, 0.8771, 0.6804], ["C", "2i", 0.163, 0.9185, 0.5911], ["C", "2i", 0.2638, 0.911, 0.2035], ["C", "2i", 0.2572, 0.1033, 0.9794], ["C", "2i", 0.3046, 0.8674, 0.5246], ["C", "2i", 0.3043, 0.7868, 0.7041], ["C", "2i", 0.3118, 0.6505, 0.2239], ["C", "2i", 0.3514, 0.3473, 0.8956], ["C", "2i", 0.372, 0.7822, 0.1884], ["C", "2i", 0.4101, 0.5231, 0.1983], ["C", "2i", 0.4207, 0.4739, 0.8601], ["C", "2i", 0.4463, 0.7771, 0.5504], ["C", "2i", 0.4498, 0.7374, 0.6398], ["C", "2i", 0.4562, 0.2221, 0.8721], ["H", "2i", 0.0183, 0.8679, 0.295], ["H", "2i", 0.0568, 0.4479, 0.6431], ["H", "2i", 0.0385, 0.4205, 0.2607], ["H", "2i", 0.0208, 0.5075, 0.897], ["H", "2i", 0.0508, 0.9884, 0.5718], ["H", "2i", 0.094, 0.7113, 0.9299], ["H", "2i", 0.0946, 0.1086, 0.9471], ["H", "2i", 0.2139, 0.5174, 0.3736], ["H", "2i", 0.1978, 0.6054, 1.0096], ["H", "2i", 0.222, 0.3469, 0.9415], ["H", "2i", 0.2527, -0.0038, 1.0002], ["H", "2i", 0.3044, 0.8965, 0.4543], ["H", "2i", 0.3045, 0.7566, 0.774], ["H", "2i", 0.3266, 0.9974, 0.167], ["H", "2i", 0.3162, 0.2001, 0.0447], ["H", "2i", 0.3586, 0.4202, 0.2213], ["H", "2i", 0.4341, 0.3302, 0.3416], ["O", "2i", 0.0588, 0.161, 0.1953], ["O", "2i", 0.1501, 0.6561, 0.2813], ["O", "2i", 0.3331, 0.6022, 0.879], ["O", "2i", 0.4056, 0.0984, 0.9071], ["Br", "2i", 0.3574, 0.2951, 0.5385]], "relaxed_in": "r²SCAN+rVV10", "starting_structure": "a measured one from the Crystallography Open Database"}, "values": {"sites": {"C1": {"Vzz_1e21_V_per_m2": 4.39, "asymmetry": 0.28}, "C2": {"Vzz_1e21_V_per_m2": 4.81, "asymmetry": 0.09}, "C3": {"Vzz_1e21_V_per_m2": 1.88, "asymmetry": 0.41}, "C4": {"Vzz_1e21_V_per_m2": 4.68, "asymmetry": 0.08}, "C5": {"Vzz_1e21_V_per_m2": 2.57, "asymmetry": 0.22}, "C6": {"Vzz_1e21_V_per_m2": 3.13, "asymmetry": 0.07}, "C7": {"Vzz_1e21_V_per_m2": 4.19, "asymmetry": 0.32}, "C8": {"Vzz_1e21_V_per_m2": 4.84, "asymmetry": 0.04}, "C9": {"Vzz_1e21_V_per_m2": 2.46, "asymmetry": 0.25}, "C10": {"Vzz_1e21_V_per_m2": 3.43, "asymmetry": 0.11}, "C11": {"Vzz_1e21_V_per_m2": -3.48, "asymmetry": 0.02}, "C12": {"Vzz_1e21_V_per_m2": 0.49, "asymmetry": 0.42}, "C13": {"Vzz_1e21_V_per_m2": 0.46, "asymmetry": 0.36}, "C14": {"Vzz_1e21_V_per_m2": 0.62, "asymmetry": 0.34}, "C15": {"Vzz_1e21_V_per_m2": -3.76, "asymmetry": 0.1}, "C16": {"Vzz_1e21_V_per_m2": -3.68, "asymmetry": 0.59}, "C17": {"Vzz_1e21_V_per_m2": 2.53, "asymmetry": 0.29}, "C18": {"Vzz_1e21_V_per_m2": -3.49, "asymmetry": 0.1}, "H1": {"Vzz_1e21_V_per_m2": 2.96, "asymmetry": 0.07, "isotope": "2H", "quadrupole_coupling_size_MHz": 0.204, "highest_NQR_line_MHz": 0.157}, "H2": {"Vzz_1e21_V_per_m2": 2.83, "asymmetry": 0.1, "isotope": "2H", "quadrupole_coupling_size_MHz": 0.196, "highest_NQR_line_MHz": 0.151}, "H3": {"Vzz_1e21_V_per_m2": 2.59, "asymmetry": 0.09, "isotope": "2H", "quadrupole_coupling_size_MHz": 0.179, "highest_NQR_line_MHz": 0.138}, "H4": {"Vzz_1e21_V_per_m2": 2.71, "asymmetry": 0.08, "isotope": "2H", "quadrupole_coupling_size_MHz": 0.187, "highest_NQR_line_MHz": 0.144}, "H5": {"Vzz_1e21_V_per_m2": 2.92, "asymmetry": 0.07, "isotope": "2H", "quadrupole_coupling_size_MHz": 0.202, "highest_NQR_line_MHz": 0.155}, "H6": {"Vzz_1e21_V_per_m2": 2.71, "asymmetry": 0.1, "isotope": "2H", "quadrupole_coupling_size_MHz": 0.188, "highest_NQR_line_MHz": 0.145}, "H7": {"Vzz_1e21_V_per_m2": 2.7, "asymmetry": 0.09, "isotope": "2H", "quadrupole_coupling_size_MHz": 0.187, "highest_NQR_line_MHz": 0.144}, "H8": {"Vzz_1e21_V_per_m2": 2.69, "asymmetry": 0.08, "isotope": "2H", "quadrupole_coupling_size_MHz": 0.186, "highest_NQR_line_MHz": 0.143}, "H9": {"Vzz_1e21_V_per_m2": 2.69, "asymmetry": 0.09, "isotope": "2H", "quadrupole_coupling_size_MHz": 0.186, "highest_NQR_line_MHz": 0.143}, "H10": {"Vzz_1e21_V_per_m2": 3.0, "asymmetry": 0.13, "isotope": "2H", "quadrupole_coupling_size_MHz": 0.207, "highest_NQR_line_MHz": 0.162}, "H11": {"Vzz_1e21_V_per_m2": 2.82, "asymmetry": 0.09, "isotope": "2H", "quadrupole_coupling_size_MHz": 0.195, "highest_NQR_line_MHz": 0.151}, "H12": {"Vzz_1e21_V_per_m2": 2.85, "asymmetry": 0.07, "isotope": "2H", "quadrupole_coupling_size_MHz": 0.197, "highest_NQR_line_MHz": 0.151}, "H13": {"Vzz_1e21_V_per_m2": 2.81, "asymmetry": 0.04, "isotope": "2H", "quadrupole_coupling_size_MHz": 0.194, "highest_NQR_line_MHz": 0.148}, "H14": {"Vzz_1e21_V_per_m2": 2.76, "asymmetry": 0.03, "isotope": "2H", "quadrupole_coupling_size_MHz": 0.191, "highest_NQR_line_MHz": 0.145}, "H15": {"Vzz_1e21_V_per_m2": 2.69, "asymmetry": 0.07, "isotope": "2H", "quadrupole_coupling_size_MHz": 0.186, "highest_NQR_line_MHz": 0.143}, "H16": {"Vzz_1e21_V_per_m2": 2.92, "asymmetry": 0.11, "isotope": "2H", "quadrupole_coupling_size_MHz": 0.202, "highest_NQR_line_MHz": 0.157}, "H17": {"Vzz_1e21_V_per_m2": 2.94, "asymmetry": 0.08, "isotope": "2H", "quadrupole_coupling_size_MHz": 0.203, "highest_NQR_line_MHz": 0.156}, "O1": {"Vzz_1e21_V_per_m2": -16.5, "asymmetry": 0.01, "isotope": "17O", "quadrupole_coupling_size_MHz": 10.2, "highest_NQR_line_MHz": 3.07}, "O2": {"Vzz_1e21_V_per_m2": 17.2, "asymmetry": 0.53, "isotope": "17O", "quadrupole_coupling_size_MHz": 10.7, "highest_NQR_line_MHz": 3.05}, "O3": {"Vzz_1e21_V_per_m2": 17.1, "asymmetry": 0.61, "isotope": "17O", "quadrupole_coupling_size_MHz": 10.6, "highest_NQR_line_MHz": 2.98}, "O4": {"Vzz_1e21_V_per_m2": 17.3, "asymmetry": 0.56, "isotope": "17O", "quadrupole_coupling_size_MHz": 10.7, "highest_NQR_line_MHz": 3.05}, "Br": {"Vzz_1e21_V_per_m2": 72.9, "asymmetry": 0.12, "Vzz_axis": "towards a neighbouring C", "isotope": "79Br", "quadrupole_coupling_size_MHz": 544, "highest_NQR_line_MHz": 273}}}, "ground_state": {"method": "r²SCAN+rVV10", "program": "dft", "energy_above_hull_meV_per_atom": 244, "magnetic_order": "none"}, "notes_on_the_results": {"notes": ["By Löwdin's projections, Br's p orbital along the axis of Vzz holds 1.21 electrons, and the two across it 1.94 each on average. These counts move charge from anions to cations, so they compare only between sites with like neighbours, and to about 0.03 electron. In our tests such counts followed large changes of a gradient, but not always those of about 10%."]}, "run_times": {"this_property": ["r²SCAN+rVV10 single point with electric field gradients (80 atoms, 72 k-points): 35 s on 16 vCPUs (AMD EPYC).", "r²SCAN+rVV10 single point (80 atoms, 72 k-points): 54 s on 16 vCPUs (AMD EPYC).", "Together these used 24 vCPU-minutes."]}}